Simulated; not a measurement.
{"material": "amorphous Si₀.₅Sm₀.₅O₁.₂₇N₀.₃₂ on Si₃Ge", "family": "amorphous insulators on silicon, germanium and other cubic channels", "design": {"channel": "Si3Ge", "host": "Si", "guest": "Sm", "share": 0.5, "nitrogen": 0.2}, "what": "one cell of amorphous Si₀.₅Sm₀.₅O₁.₂₇N₀.₃₂", "formula": "Sm21N13O54Si21", "method": "Quenched from the melt with the learned potential PET-MAD, which also gave the vibrations, and relaxed with its cell in r²SCAN (our DFT code). The gap with vibrations is from one snapshot, so its difference from the gap at rest is noisy. A gap is at Γ. It passes over one filled level for every 20 anions, and up to as many empty ones that are spread over fewer than ten atoms. The optical permittivity is from r²SCAN in VASP.", "check_against_measurements": {"summary": "This method failed its check, against internal photoemission from one group on 12 channels and photoemission from seven groups on silicon. Between channels, a change in the insulator's conduction edge over the channel's valence edge was 0.68 eV off (root mean square), where 0.5 was allowed and predicting no change gives 0.70. A change of insulator was 0.69 eV off for electrons, against 0.64, and 0.87 for holes, against 0.92. Without silica, both were about twice as far off as predicting no change. Against internal photoemission, the conduction edges of insulators other than silica lay 0.5 eV too low on silicon, on average, and 0.5 eV too high on germanium. Barriers for holes were 0.7 eV too high on average, and Al₂O₃'s and HfO₂'s on silicon 0.9 to 2.3 eV too high. Nine of the alloy channels weren't compared, SiGe among them. The channel's gap, which the barrier for electrons subtracts, is unchecked, as are the density, the permittivity and the bonds.", "properties": {}}, "known_limit": "Where our DFT code holds a lanthanide's 4f shell in the core, it uses pslibrary's PAW files with an added f projector. That projector was set by agreement with VASP, so a repeat in VASP isn't wholly independent.", "caveats": ["The learned potential treated Sm as Y. DFT has Sm with its 4f shell in the core, so the edges leave out any 4f levels.", "By our own rule, a cell is partly crystallised if its cations' strongest Bragg peak is over half a perfect crystal's. Glassy ones have 0.15 to 0.4 of it, and some lie between.", "The hybrid's gaps of these glasses can miss those of real films by about 2 eV either way. Silica's is 9.9 eV against a measured 8.9 (Afanas'ev and Stesmans, 2000)."], "quench_ps": 14.1, "partly_crystallised": false, "density_g_cm3": 4.932, "optical_permittivity_zz": 3.381, "gap_ev": {"r2scan": 3.093, "hse06": 3.971, "dielectric_dependent_pbe0": 5.075, "dielectric_dependent_pbe0_with_vibrations": 4.767}, "cations": {"Si": {"anions_around": 4.0, "median_bond_angstrom": 1.649}, "Sm": {"anions_around": 6.429, "median_bond_angstrom": 2.42}}, "largest_force_left_ev_angstrom": 0.028, "structure_from_learned_potential": {"lattice_angstrom": [[11.558, 0.0, 0.0], [0.0, 11.558, 0.0], [0.0, 0.0, 11.558]], "sites_fractional": [["Si", 0.9815, 0.0954, 0.4455], ["O", 0.2719, 0.8163, 0.3755], ["Si", 0.3504, 0.583, 0.8247], ["O", 0.5874, 0.5234, 0.3233], ["O", 0.3868, 0.064, 0.1117], ["O", 0.8696, 0.1862, 0.4547], ["O", 0.0817, 0.1424, 0.9521], ["O", 0.7534, 0.5732, 0.9196], ["O", 0.1598, 0.4156, 0.033], ["Si", 0.0663, 0.0168, 0.0116], ["O", 0.8985, 0.674, 0.7601], ["O", 0.5447, 0.8641, 0.1885], ["O", 0.0131, 0.5794, 0.5646], ["O", 0.608, 0.9637, 0.7041], ["Si", 0.7953, 0.6936, 0.8676], ["Si", 0.3919, 0.7146, 0.604], ["O", 0.3782, 0.9725, 0.8551], ["O", 0.0055, 0.8686, 0.719], ["Si", 0.5428, 0.9323, 0.5687], ["Si", 0.9631, 0.3605, 0.7198], ["Sm", 0.8939, 0.1772, 0.8919], ["O", 0.4239, 0.6896, 0.2347], ["O", 0.6536, 0.8629, 0.5129], ["O", 0.2275, 0.7759, 0.1682], ["O", 0.5239, 0.3181, 0.9843], ["O", 0.1216, 0.9039, 0.9455], ["O", 0.0246, 0.5823, 0.9563], ["Si", 0.621, 0.9602, 0.1172], ["O", 0.1004, 0.1645, 0.4625], ["Sm", 0.074, 0.7415, 0.8549], ["O", 0.3799, 0.4111, 0.5544], ["O", 0.7729, 0.3119, 0.969], ["N", 0.8905, 0.2358, 0.7047], ["O", 0.4729, 0.6513, 0.5088], ["Sm", 0.5111, 0.8329, 0.8273], ["Sm", 0.8258, 0.086, 0.2167], ["Sm", 0.5353, 0.2281, 0.5706], ["O", 0.8276, 0.2592, 0.1852], ["O", 0.0052, 0.5716, 0.2482], ["O", 0.6085, 0.6461, 0.1233], ["O", 0.4529, 0.5456, 0.9171], ["Sm", 0.4716, 0.1418, 0.935], ["O", 0.7145, 0.1261, 0.6075], ["Si", 0.8755, 0.8743, 0.066], ["Sm", 0.0992, 0.8861, 0.2653], ["N", 0.4361, 0.853, 0.6306], ["O", 0.2798, 0.1543, 0.3291], ["O", 0.9514, 0.809, 0.1706], ["N", 0.804, 0.6693, 0.5521], ["Sm", 0.463, 0.1077, 0.3144], ["Si", 0.8926, 0.592, 0.6384], ["N", 0.3657, 0.2225, 0.6967], ["Sm", 0.24, 0.1933, 0.1288], ["Sm", 0.8999, 0.6196, 0.1019], ["Si", 0.0682, 0.9761, 0.6496], ["N", 0.0069, 0.353, 0.8604], ["O", 0.3032, 0.2344, 0.9524], ["Sm", 0.1857, 0.2491, 0.8026], ["Sm", 0.323, 0.0267, 0.66], ["O", 0.5348, 0.3863, 0.7134], ["Si", 0.8152, 0.3586, 0.093], ["N", 0.8738, 0.7719, 0.964], ["O", 0.9415, 0.422, 0.0749], ["Sm", 0.1519, 0.449, 0.2292], ["Sm", 0.3052, 0.9089, 0.0276], ["N", 0.923, 0.0127, 0.0451], ["N", 0.3325, 0.3687, 0.1961], ["O", 0.1505, 0.0132, 0.1278], ["Sm", 0.6248, 0.4222, 0.8767], ["Si", 0.5044, 0.7401, 0.132], ["O", 0.9701, 0.0221, 0.3279], ["O", 0.249, 0.6697, 0.8697], ["Si", 0.1744, 0.2388, 0.3687], ["O", 0.4301, 0.6619, 0.7345], ["O", 0.5132, 0.2676, 0.391], ["O", 0.447, 0.7747, 0.0103], ["Si", 0.2918, 0.7116, 0.2775], ["Si", 0.1903, 0.8003, 0.4999], ["Sm", 0.6417, 0.6814, 0.4493], ["Si", 0.6864, 0.0756, 0.7421], ["Si", 0.6702, 0.5642, 0.2216], ["Si", 0.3937, 0.3708, 0.6921], ["O", 0.7405, 0.4696, 0.1443], ["O", 0.6181, 0.1731, 0.8079], ["N", 0.1764, 0.931, 0.5617], ["Sm", 0.9391, 0.6499, 0.3988], ["Si", 0.0392, 0.4425, 0.9676], ["O", 0.7532, 0.9064, 0.1334], ["N", 0.9438, 0.0285, 0.5742], ["Sm", 0.1959, 0.4918, 0.5718], ["N", 0.485, 0.0498, 0.5076], ["N", 0.2966, 0.4554, 0.7674], ["O", 0.1357, 0.0759, 0.7251], ["O", 0.252, 0.5877, 0.3265], ["Si", 0.8548, 0.1527, 0.5958], ["O", 0.2001, 0.3702, 0.4135], ["O", 0.0853, 0.3612, 0.6511], ["O", 0.5895, 0.9789, 0.984], ["O", 0.6998, 0.7697, 0.7978], ["Sm", 0.8142, 0.852, 0.6592], ["O", 0.0994, 0.2601, 0.2502], ["O", 0.6313, 0.0716, 0.2038], ["Sm", 0.3617, 0.4077, 0.0136], ["Sm", 0.4154, 0.4293, 0.3577], ["O", 0.0657, 0.7805, 0.4265], ["O", 0.8678, 0.4632, 0.6886], ["O", 0.768, 0.6463, 0.2845], ["O", 0.8051, 0.0247, 0.7912], ["N", 0.2477, 0.6914, 0.5793]]}, "structure_after_r2scan": {"lattice_angstrom": [[11.871, 0.133, -0.29], [0.133, 11.678, -0.223], [-0.29, -0.223, 11.653]], "sites_fractional": [["Si", 0.9876, 0.0984, 0.4484], ["O", 0.2732, 0.8124, 0.3786], ["Si", 0.3509, 0.5853, 0.826], ["O", 0.5884, 0.5171, 0.3103], ["O", 0.3848, 0.0619, 0.114], ["O", 0.8676, 0.1793, 0.4518], ["O", 0.0843, 0.1423, 0.9598], ["O", 0.7596, 0.5857, 0.9229], ["O", 0.1532, 0.4085, 0.0318], ["Si", 0.0652, 0.0191, 0.0163], ["O", 0.894, 0.6718, 0.7608], ["O", 0.565, 0.8676, 0.1857], ["O", 0.0092, 0.5856, 0.5772], ["O", 0.6098, 0.9603, 0.7024], ["Si", 0.7977, 0.699, 0.8642], ["Si", 0.3953, 0.7017, 0.6008], ["O", 0.3777, 0.9689, 0.8469], ["O", 0.0067, 0.8645, 0.7083], ["Si", 0.542, 0.9263, 0.5677], ["Si", 0.9561, 0.3578, 0.7168], ["Sm", 0.8931, 0.1793, 0.8922], ["O", 0.4377, 0.7162, 0.246], ["O", 0.6511, 0.8628, 0.5085], ["O", 0.2374, 0.7773, 0.1643], ["O", 0.5232, 0.3242, 0.9887], ["O", 0.1142, 0.9072, 0.9436], ["O", 0.0229, 0.581, 0.9598], ["Si", 0.6266, 0.9643, 0.1137], ["O", 0.0985, 0.1748, 0.4628], ["Sm", 0.0709, 0.7397, 0.8538], ["O", 0.3731, 0.3887, 0.5636], ["O", 0.7713, 0.3127, 0.9699], ["N", 0.8847, 0.2351, 0.6988], ["O", 0.4702, 0.6228, 0.5123], ["Sm", 0.5151, 0.8294, 0.8293], ["Sm", 0.8259, 0.0988, 0.2256], ["Sm", 0.5358, 0.2256, 0.583], ["O", 0.8335, 0.2735, 0.1886], ["O", 0.0009, 0.5773, 0.2485], ["O", 0.6011, 0.6431, 0.122], ["O", 0.4522, 0.552, 0.921], ["Sm", 0.4721, 0.1475, 0.9229], ["O", 0.722, 0.1069, 0.6016], ["Si", 0.8789, 0.8843, 0.0619], ["Sm", 0.1038, 0.886, 0.2656], ["N", 0.4473, 0.8377, 0.6213], ["O", 0.2781, 0.1605, 0.339], ["O", 0.9505, 0.8159, 0.1669], ["N", 0.7962, 0.6621, 0.552], ["Sm", 0.4618, 0.1057, 0.3137], ["Si", 0.8879, 0.5895, 0.6382], ["N", 0.3673, 0.2181, 0.7152], ["Sm", 0.2375, 0.1957, 0.127], ["Sm", 0.8904, 0.6282, 0.0976], ["Si", 0.0698, 0.9687, 0.6469], ["N", 0.9984, 0.3542, 0.8582], ["O", 0.3058, 0.2387, 0.9557], ["Sm", 0.1793, 0.2448, 0.8066], ["Sm", 0.3243, 0.0209, 0.6568], ["O", 0.5257, 0.3862, 0.727], ["Si", 0.8184, 0.364, 0.0923], ["N", 0.876, 0.7825, 0.9567], ["O", 0.9396, 0.4246, 0.0723], ["Sm", 0.1481, 0.4533, 0.2299], ["Sm", 0.3036, 0.9094, 0.0219], ["N", 0.9272, 0.019, 0.0473], ["N", 0.3322, 0.3646, 0.2019], ["O", 0.1524, 0.0122, 0.1304], ["Sm", 0.6192, 0.4366, 0.8896], ["Si", 0.5097, 0.748, 0.1361], ["O", 0.9782, 0.0249, 0.3296], ["O", 0.2511, 0.6722, 0.8693], ["Si", 0.1708, 0.2424, 0.3707], ["O", 0.4248, 0.6581, 0.7358], ["O", 0.5193, 0.2645, 0.3998], ["O", 0.4482, 0.7767, 0.0152], ["Si", 0.3033, 0.7171, 0.2734], ["Si", 0.1937, 0.793, 0.4968], ["Sm", 0.6307, 0.6771, 0.447], ["Si", 0.6901, 0.0705, 0.7358], ["Si", 0.6681, 0.5628, 0.2169], ["Si", 0.3891, 0.364, 0.7029], ["O", 0.739, 0.4747, 0.1333], ["O", 0.6217, 0.1722, 0.7938], ["N", 0.1737, 0.9236, 0.5598], ["Sm", 0.9342, 0.653, 0.4021], ["Si", 0.0329, 0.4422, 0.9687], ["O", 0.7594, 0.9182, 0.1237], ["N", 0.9529, 0.0313, 0.5706], ["Sm", 0.1908, 0.4871, 0.5829], ["N", 0.4806, 0.0443, 0.5133], ["N", 0.297, 0.4571, 0.7705], ["O", 0.1349, 0.0675, 0.7277], ["O", 0.2716, 0.5908, 0.3058], ["Si", 0.8549, 0.1454, 0.5908], ["O", 0.1933, 0.3755, 0.4157], ["O", 0.0751, 0.359, 0.6539], ["O", 0.5859, 0.9774, 0.9818], ["O", 0.6997, 0.7671, 0.7915], ["Sm", 0.8094, 0.85, 0.6571], ["O", 0.0979, 0.262, 0.2506], ["O", 0.6322, 0.0772, 0.2001], ["Sm", 0.3599, 0.4151, 0.0214], ["Sm", 0.4187, 0.4306, 0.3683], ["O", 0.0725, 0.7715, 0.4219], ["O", 0.8657, 0.4618, 0.6803], ["O", 0.7611, 0.646, 0.2838], ["O", 0.8062, 0.0222, 0.7916], ["N", 0.2541, 0.6857, 0.5719]]}, "run_times": ["r²SCAN and HSE06 on the channel's crystal in our DFT code (8 atoms): 120 s on 16 vCPUs (Intel Xeon).", "melt, quench and vibrations of the glass with PET-MAD, 6 runs (109 atoms): 1,698 to 2,359 s each on 4 vCPUs (AMD EPYC).", "r²SCAN relaxation of the glass in our DFT code, 6 runs (109 atoms): 157 to 579 s each on 16 vCPUs (AMD EPYC, Intel Xeon).", "levels of the glass in our DFT code, once with HSE06 and twice with dielectric-dependent PBE0, 6 runs (109 atoms): 177 to 545 s each on 16 vCPUs (AMD EPYC, Intel Xeon).", "melt and quench of the insulator on the channel with PET-MAD, 10 runs (227 atoms): 694 to 3,083 s each on 16 vCPUs (AMD EPYC, Intel Xeon).", "r²SCAN relaxation of the stack in our DFT code, 10 runs (227 atoms): 159 to 442 s each on 16 vCPUs (AMD EPYC, Intel Xeon)."]}